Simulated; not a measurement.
{"formula": "La2YInO6", "space_group": "P2_1/c", "property": "lattice thermal conductivity", "of": {"temperature_K": 300}, "method": {"name": "the phonons' Boltzmann equation with three-phonon, four-phonon and isotope scattering, and wave-like tunnelling between branches, on forces from r²SCAN", "program": "The DFT code, phono3py 4.13 and FourPhonon 1.3, with our own scripts for the force constants", "known_error": "In our test of r²SCAN near 300 K on 44 crystals that are bonded in three dimensions, it lay typically 13% above single crystals' measured values and 50% above polycrystals', and one in ten was off by a factor of 2."}, "notes": ["The crystal is taken as perfectly ordered, and any mixing of its elements on one kind of site, as in a solid solution, would usually lower the conductivity, and greatly if their masses differ widely.", "The conductivity is a mean over directions, for the perfect lattice as it is at 0 K, whether or not that survives to this temperature.", "The force constants were fitted to the forces in 70 randomly displaced supercells, with Born charges found by perturbation theory with r²SCAN.", "The strongest bonds set the cubic forces' share, which says little of a loosely held atom.", "The carriers' medians are weighted by the heat that each mode carries, and that of the free path needn't be the product of the other two. These medians follow whichever modes still carry the heat, so more scattering can raise them.", "Branches are counted from the lowest at each wavevector.", "The phonons' mesh has 315 wavevectors, and a listed mode's share of the heat is that of all its equivalent wavevectors together. The modes nearest Γ also stand for the longer waves that the mesh misses, so their shares, and those of the lowest frequencies, depend on the mesh.", "Tunnelling between branches is in the conductivity, and is left out of the shares of the heat and of the medians.", "An element's sites are numbered in the order in which the structure lists them.", "Wavevectors q are in the reciprocal axes of the conventional cell.", "The remaining notes are on the crystal's structure and ground state.", "The gap in r²SCAN is typically 20 to 30% too narrow, by our tests."], "values": {"conductivity_W_per_m_K": 2.7, "conductivity_by_axis_W_per_m_K": {"a": 2.7, "b": 2.8, "c": 2.6}, "isotopically_pure_conductivity_W_per_m_K": 2.7, "conductivity_in_100_nm_grains_W_per_m_K": 2.0, "conductivity_by_axis_within_one_100_nm_grain_W_per_m_K": {"a": 2.1, "b": 2.0, "c": 2.0}, "frequency_below_which_heat_is_carried_in_100_nm_grains_cm-1": {"50%": 63, "90%": 240}, "percent_of_heat_by_the_lowest_three_branches_in_100_nm_grains": 62, "lattice_thermal_diffusivity_mm2_per_s": 1.1, "isochoric_heat_capacity_MJ_per_m3_K": 2.37, "heat_carriers": {"median_free_path_nm": 31, "median_speed_km_per_s": 2.7, "median_lifetime_ps": 10, "percent_of_heat_capacity_that_carries_half_the_heat": 0.4}, "frequency_below_which_heat_is_carried_cm-1": {"50%": 48, "90%": 194}, "percent_of_heat_by_frequency_cm-1": {"0 to 50": 55, "50 to 100": 24, "100 to 150": 8, "150 to 200": 4, "200 to 250": 3, "250 to 300": 2, "over 300": 4}, "percent_of_heat_by_branch": {"1": 22, "2": 23, "3": 28, "4": 2, "5": 1, "6": 1, "7 to 60": 23}, "modes_that_carry_the_most_heat": [{"branch": 3, "at": "q = (0, 1/7, 0)", "equivalent_wavevectors": 2, "frequency_cm-1": 48, "speed_km_per_s": 5.7, "lifetime_ps": 22, "percent_of_heat": 5.8}, {"branch": 3, "at": "q = (1/9, 0, 0)", "equivalent_wavevectors": 2, "frequency_cm-1": 45, "speed_km_per_s": 5.6, "lifetime_ps": 22, "percent_of_heat": 4.8}, {"branch": 3, "at": "q = (1/9, 0, −1/5)", "equivalent_wavevectors": 2, "frequency_cm-1": 44, "speed_km_per_s": 5.8, "lifetime_ps": 17, "percent_of_heat": 3.9}, {"branch": 3, "at": "q = (0, 1/7, 1/5)", "equivalent_wavevectors": 4, "frequency_cm-1": 66, "speed_km_per_s": 5.3, "lifetime_ps": 10, "percent_of_heat": 3.6}, {"branch": 3, "at": "q = (0, 0, 1/5)", "equivalent_wavevectors": 2, "frequency_cm-1": 43, "speed_km_per_s": 5.0, "lifetime_ps": 18, "percent_of_heat": 3.2}, {"branch": 2, "at": "q = (0, 1/7, 0)", "equivalent_wavevectors": 2, "frequency_cm-1": 27, "speed_km_per_s": 3.3, "lifetime_ps": 31, "percent_of_heat": 2.8}, {"branch": 1, "at": "q = (0, 0, 1/5)", "equivalent_wavevectors": 2, "frequency_cm-1": 23, "speed_km_per_s": 2.9, "lifetime_ps": 41, "percent_of_heat": 2.5}, {"branch": 1, "at": "q = (1/9, 0, −1/5)", "equivalent_wavevectors": 2, "frequency_cm-1": 22, "speed_km_per_s": 2.9, "lifetime_ps": 42, "percent_of_heat": 2.5}], "heat_capacity_weighted_anharmonic_linewidth_percent_of_frequency": 3.8, "cubic_forces_at_classical_thermal_displacements_percent_of_harmonic": 16, "four_phonon_percent_of_heat_carrying_phonons_scattering": 14, "tunnelling_percent_of_conductivity": 18}, "structure": {"cell": {"a": 5.806, "b": 6.017, "c": 10.169, "beta": 124.36}, "sites": [["La", "4e", 0.2668, 0.0516, 0.7508], ["Y", "2a", 0, 0, 0], ["In", "2d", 0.5, 0, 0.5], ["O", "4e", 0.1321, 0.0521, 0.254], ["O", "4e", 0.2645, 0.6943, 0.0646], ["O", "4e", 0.3742, 0.1995, 0.0643]], "relaxed_in": "r²SCAN", "starting_structure": "a calculated one from the Alexandria database"}, "ground_state": {"method": "r²SCAN", "program": "dft", "energy_above_hull_meV_per_atom": 13, "magnetic_order": "none"}, "notes_on_the_results": {"notes": ["The conductivity would be 15% higher without four-phonon scattering, and unchanged in the relaxation-time approximation.", "Our own correction for the longest sound waves, which phono3py's mesh samples poorly, gives 16% of the conductivity.", "The grains' walls are taken to scatter every phonon. The conductivity in grains includes 0.49 W/(m K) of tunnelling, which was calculated again with the walls' scattering added to the modes' widths. The values by axis within one grain include tunnelling.", "Tunnelling isn't calculated again for the mean values without four-phonon scattering and with one isotope of each element, but is held at 0.49 W/(m K).", "By the fitted force constants, the lowest optical mode at Γ is 77 cm⁻¹, with 57% of its kinetic energy on La, 23% on O (13% on O3) and 12% on Y; and the lowest mode of the waves that double the cell, at q = (1/2, 1/2, 1/2), is 51 cm⁻¹, with 63% of its kinetic energy on La and 21% on O. A mode can be low because its atoms are heavy, so these shares needn't show which atom is held most loosely.", "A separate calculation of its harmonic spectrum, by frozen waves, found no imaginary mode at its own wavevectors."]}, "run_times": {"this_property": ["Drawing of randomly displaced supercells: 2 s on 4 vCPUs (AMD EPYC).", "r²SCAN single point, 64 runs: from 9 s (100 atoms, 2 k-points) to 32 s (100 atoms, 6 k-points) on 16 vCPUs (AMD EPYC), summing to 16 min.", "r²SCAN single point, 10 runs: from 20 s to 32 s (both of those: 60 atoms, 4 k-points) on 4 vCPUs (AMD EPYC), summing to 4.2 min.", "r²SCAN DFPT permittivity and Born charges with their ground state (20 atoms, 36 k-points, further k-points of its own for the field's response): 18 s on 16 vCPUs (AMD EPYC).", "phono3py and FourPhonon, phonon Boltzmann transport with three-phonon scattering and randomly sampled four-phonon processes, after a fit of force constants to given forces (20 atoms, 315 three-phonon q-points): 5.5 min on 16 vCPUs (AMD EPYC).", "Together these used 6.2 vCPU-hours."]}}